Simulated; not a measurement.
{"material": "amorphous Al₆₈Ti₁₉Ba₁₃ oxide", "family": "amorphous high-κ oxides", "design": {"base": "Al", "second": "Ba", "second_percent": 13, "third": "Ti", "third_percent": 19, "fourth": null, "fourth_percent": 0, "nitrogen": 0}, "nominal_atomic_percent": {"Al": 26.88, "Ba": 5.14, "O": 60.47, "Ti": 7.51}, "method": "One cell of this glass, which learned potentials quenched from the melt and DFT then relaxed. One cell's values scatter about the glass's. Springs kept the hot anions from pairing. So fast a quench leaves more disorder than a real glass has, and the composition may really crystallise or unmix. VASP then calculated the cells in r²SCAN+rVV10 at one k-point, without spin. A learned potential proposes how the ions follow a strain or a field, and directions in which it slides are pinned. That can leave one cell's modulus a fifth too high. The moduli are Voigt's averages, an upper bound. Neighbours are counted within 1.32 times the cation's usual distance to its three nearest anions, and their means are over the cations. The mean bond length averages each kind of bond's median. The formation energy is from the elements' crystals and molecules, with no correction. The electrons' responses are plain r²SCAN's. The spectrum is of independent electrons on a finer mesh, with the empty bands raised by HSE06's shift. Tauc's line is fitted where α is 30,000 to 200,000 per cm, and no gap is given where it ends well below the cells' lowest transitions. The index is at 633 nm, from ε∞ in a finite field, with that spectrum's dispersion.", "check_against_measurements": {"summary": "Against measurements on dense films and bulk glasses of oxides and oxynitrides, this method's mean error, and its root-mean-square error in a change, were: density 1% low and 5% (45 cases); Young's modulus 18% low and 21% (29 cases); index 1% high and 3% (34 cases); dielectric constant κ 3% low and 37% (76 cases); Tauc gap 13% low and 23% (31 cases, and 1 with no value). Over amorphous materials of all sorts, they were 1% high and 2% for 50 bond lengths, and 1% high and 13% for 53 coordination numbers. No formation energy or thermal conductivity was compared.", "properties": {"density": {"bar": "met", "least_change_taken_as_resolved": "12%"}, "Young's modulus": {"bar": "missed, with an error in a change of 21% (23% among films), against a bar of 11% and 64% for predicting no change", "least_change_taken_as_resolved": "26%"}, "refractive index": {"bar": "missed, with an error in a change of 4.1% among films, against a bar of 3.5% and 19% for predicting no change", "least_change_taken_as_resolved": "7%"}, "dielectric constant κ": {"bar": "missed, with an error in a change of 37% (45% among films), against a bar of 15% and 90% for predicting no change", "least_change_taken_as_resolved": "57%"}, "Tauc gap": {"bar": "missed, with an error in a change of 23%, against a bar of 9% and 39% for predicting no change", "least_change_taken_as_resolved": "26%"}, "mean bond length": {"bar": "missed, with an error in a change of 2.7% among films, against a bar of 2% and 22% for predicting no change", "least_change_taken_as_resolved": "4%"}, "mean coordination number": {"bar": "missed, with an error in a change of 13% (15% among films), against a bar of 10% and 69% for predicting no change", "least_change_taken_as_resolved": "17%"}}}, "atoms_in_the_cell": {"Al": 26, "Ba": 5, "O": 60, "Ti": 8}, "density_g_per_cm3": 3.693, "youngs_modulus_gpa": 99.552, "mean_coordination": 5.026, "mean_bond_length_angstrom": 2.032, "formation_energy_ev_per_atom": -3.277, "static_dielectric_constant": 10.716, "refractive_index": 1.826, "tauc_gap_ev": 4.619, "bulk_modulus_gpa": 88.071, "shear_modulus_gpa": 37.95, "electronic_dielectric_constant": 3.244, "hse06_gap_between_levels_at_gamma_ev": 4.193, "failures": [], "structure_from_the_learned_potential": {"cubic_cell_side_angstrom": 10.734, "positions_angstrom": {"Al": [[1.975, 4.96, 5.668], [9.026, 0.173, 10.228], [6.272, 0.824, 9.008], [8.11, 9.839, 7.474], [9.267, 7.217, 1.006], [8.35, 10.053, 2.199], [10.156, 4.194, 1.755], [2.292, 3.868, 1.219], [1.216, 6.537, 0.289], [5.08, 8.648, 3.07], [2.793, 4.379, 8.934], [6.284, 5.792, 1.858], [0.055, 7.461, 4.793], [5.43, 1.774, 6.176], [2.44, 6.463, 3.142], [7.996, 7.593, 3.431], [2.45, 8.697, 9.098], [0.439, 1.642, 0.152], [1.159, 2.738, 3.807], [10.218, 1.468, 7.581], [4.866, 6.991, 8.645], [2.256, 2.06, 6.671], [7.088, 8.648, 10.073], [3.095, 1.165, 9.504], [4.288, 8.158, 0.673], [1.11, 6.323, 7.842]], "Ba": [[3.086, 9.476, 6.082], [1.158, 9.659, 2.003], [8.322, 3.312, 4.972], [4.484, 1.322, 2.663], [9.003, 4.186, 9.174]], "O": [[10.266, 1.487, 9.37], [2.058, 1.043, 0.213], [7.084, 9.347, 6.046], [8.745, 8.119, 7.341], [10.577, 3.828, 3.396], [0.027, 7.923, 0.037], [6.099, 5.208, 0.24], [9.044, 7.198, 4.804], [9.384, 9.795, 8.931], [2.238, 4.982, 7.364], [10.344, 5.766, 1.011], [8.625, 3.488, 1.324], [5.689, 4.888, 3.258], [8.336, 7.381, 10.157], [7.657, 5.285, 6.533], [2.959, 5.25, 4.266], [2.846, 10.337, 8.763], [7.914, 6.418, 2.097], [1.679, 3.231, 5.442], [5.657, 3.499, 6.133], [6.954, 9.067, 3.023], [0.461, 9.177, 5.117], [9.309, 8.486, 2.317], [8.86, 10.513, 4.015], [5.842, 2.804, 1.029], [4.176, 9.524, 1.759], [1.631, 5.622, 9.575], [0.909, 6.399, 5.931], [3.736, 1.345, 6.062], [5.406, 7.987, 10.065], [7.345, 0.868, 2.298], [2.468, 2.904, 2.648], [7.887, 9.764, 0.47], [6.829, 9.84, 8.793], [0.992, 8.105, 8.287], [7.67, 1.399, 10.059], [0.639, 1.042, 3.932], [9.97, 0.553, 0.989], [5.024, 9.921, 4.316], [9.681, 3.011, 7.071], [4.818, 1.463, 9.719], [6.479, 1.118, 7.349], [10.136, 6.207, 8.328], [0.616, 3.328, 0.702], [6.451, 3.688, 8.763], [6.507, 7.107, 4.573], [5.252, 7.238, 1.85], [4.704, 5.815, 6.194], [0.918, 0.892, 6.673], [4.479, 5.206, 8.806], [2.265, 5.663, 1.551], [2.556, 2.569, 8.385], [3.769, 7.544, 3.811], [0.963, 7.305, 3.294], [3.385, 3.739, 10.58], [3.502, 7.796, 8.029], [6.366, 1.378, 4.719], [6.349, 6.928, 7.743], [2.638, 7.952, 0.027], [9.188, 0.304, 6.643]], "Ti": [[5.964, 4.804, 7.274], [5.32, 3.831, 10.206], [6.844, 10.356, 4.589], [10.383, 0.027, 5.123], [7.478, 2.125, 1.069], [9.886, 7.905, 8.944], [4.867, 6.0, 4.466], [7.545, 7.137, 6.305]]}}, "structure_relaxed_by_dft": {"cubic_cell_side_angstrom": 10.708, "positions_angstrom": {"Al": [[1.968, 4.939, 5.647], [8.989, 0.179, 10.205], [6.249, 0.824, 8.973], [8.097, 9.796, 7.459], [9.264, 7.212, 1.008], [8.35, 10.069, 2.189], [10.13, 4.194, 1.752], [2.291, 3.856, 1.218], [1.224, 6.524, 0.297], [5.101, 8.596, 3.11], [2.778, 4.363, 8.913], [6.308, 5.756, 1.847], [0.055, 7.451, 4.779], [5.386, 1.781, 6.145], [2.441, 6.449, 3.14], [7.988, 7.606, 3.412], [2.443, 8.668, 9.091], [0.427, 1.642, 0.156], [1.164, 2.722, 3.795], [10.164, 1.477, 7.564], [4.862, 6.962, 8.652], [2.239, 2.04, 6.657], [7.069, 8.632, 10.056], [3.077, 1.152, 9.483], [4.29, 8.129, 0.707], [1.116, 6.301, 7.82]], "Ba": [[3.102, 9.396, 6.071], [1.169, 9.645, 1.993], [8.284, 3.332, 4.921], [4.48, 1.301, 2.653], [8.958, 4.2, 9.148]], "O": [[10.229, 1.483, 9.352], [2.043, 1.031, 0.217], [7.082, 9.286, 6.033], [8.725, 8.08, 7.329], [10.558, 3.819, 3.39], [0.04, 7.918, 0.046], [6.117, 5.186, 0.223], [9.017, 7.203, 4.795], [9.355, 9.767, 8.918], [2.235, 4.96, 7.339], [10.335, 5.761, 1.013], [8.595, 3.511, 1.306], [5.745, 4.838, 3.254], [8.324, 7.371, 10.143], [7.608, 5.281, 6.466], [2.962, 5.214, 4.246], [2.827, 10.305, 8.733], [7.926, 6.406, 2.097], [1.677, 3.21, 5.429], [5.576, 3.508, 6.09], [6.952, 9.081, 3.025], [0.458, 9.157, 5.117], [9.293, 8.491, 2.309], [8.844, 10.506, 4.014], [5.819, 2.792, 1.013], [4.173, 9.482, 1.804], [1.627, 5.611, 9.552], [0.907, 6.382, 5.908], [3.704, 1.315, 6.037], [5.397, 7.962, 10.065], [7.336, 0.899, 2.302], [2.47, 2.886, 2.64], [7.844, 9.763, 0.473], [6.806, 9.815, 8.764], [0.988, 8.085, 8.27], [7.642, 1.407, 10.015], [0.662, 1.024, 3.922], [9.922, 0.56, 1.001], [5.035, 9.883, 4.348], [9.621, 3.015, 7.046], [4.798, 1.45, 9.693], [6.436, 1.122, 7.312], [10.111, 6.19, 8.295], [0.614, 3.326, 0.704], [6.433, 3.679, 8.713], [6.475, 7.116, 4.526], [5.266, 7.196, 1.869], [4.692, 5.843, 6.169], [0.883, 0.899, 6.655], [4.462, 5.186, 8.783], [2.274, 5.645, 1.552], [2.536, 2.553, 8.369], [3.765, 7.512, 3.816], [0.961, 7.288, 3.282], [3.381, 3.731, 10.557], [3.489, 7.751, 8.034], [6.342, 1.392, 4.698], [6.332, 6.909, 7.734], [2.641, 7.927, 0.048], [9.147, 0.301, 6.636]], "Ti": [[5.945, 4.8, 7.238], [5.308, 3.821, 10.169], [6.841, 10.352, 4.6], [10.365, 0.038, 5.125], [7.458, 2.134, 1.054], [9.869, 7.885, 8.923], [4.862, 5.941, 4.438], [7.505, 7.149, 6.268]]}}, "run_times": ["melt and quench on the learned potential PET-MAD-S 1.6 (with VASP's single points, to correct its pressure), 6 runs (96 to 104 atoms): 2,881 to 5,459 s each on 4 vCPUs (AMD EPYC, Intel Xeon).", "r²SCAN+rVV10 relaxation in VASP, 6 runs (96 to 104 atoms): 477 to 2,025 s each on 16 vCPUs (AMD EPYC, Intel Xeon).", "r²SCAN response to a field in VASP, 4 runs (96 to 99 atoms): 684 to 1,458 s each on 16 vCPUs (AMD EPYC, Intel Xeon).", "r²SCAN+rVV10 force constants in VASP, 4 runs (96 to 99 atoms): 501 to 842 s each on 16 vCPUs (AMD EPYC, Intel Xeon).", "r²SCAN+rVV10 elastic constants in VASP, 5 runs (96 to 104 atoms): 812 to 1,211 s each on 16 vCPUs (AMD EPYC, Intel Xeon).", "HSE06 levels in VASP, 4 runs (96 to 99 atoms): 160 to 189 s each on 16 vCPUs (AMD EPYC).", "r²SCAN optical spectrum in VASP, 4 runs (96 to 99 atoms): 355 to 520 s each on 16 vCPUs (AMD EPYC).", "r²SCAN+rVV10 elastic constants in VASP, with no result: 829 s on 16 vCPUs (Intel Xeon)."]}